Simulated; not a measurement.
{"formula": "Nb2Co3Pt4", "space_group": "C2/m", "property": "relaxed structure and formation energy", "method": {"name": "r²SCAN", "program": "dft", "known_error": "On magnetic metals in our tests, it missed measured formation enthalpies by 0.08 eV per atom and volumes by 2% on average. Its competing phases and elements may have used any of our builds. Put on one zero, their energies agreed within 0.13 meV per atom in nine of ten, but about one magnetic run in fifty ended in another state."}, "notes": ["A learned potential took the relaxation's first steps, and DFT finished it. No distortion of lower symmetry was looked for, except any that an order of spins or orbitals brings, so the crystal may be unstable against one.", "The values with spin–orbit coupling rest on a further run, with no atom moved and the spins started along c. All the others leave it out.", "The hull is built from a list of measured and predicted phases of these elements, in the same method. Most of those were relaxed by a learned potential and then loosely by DFT, which in a few left the potential's cell as it was.", "In our tests the cohesive energies of 22 transition metals missed by 0.4 eV per atom on average, and a compound carries its elements' errors in proportion.", "The states at the Fermi level are averaged over about 0.1 eV.", "A label such as Co1 counts that element's sites, in the structure's order.", "The formation energy is relative to bcc Nb, ferromagnetic fcc Co (lower in r²SCAN than its usual form) and fcc Pt.", "Our list of phases has no other structure of this formula, so none was compared.", "r²SCAN puts the magnetic metals Cr, Fe and Co too low in energy beside many of their compounds, so one that has been made can seem unstable, most of all where that element is among its competing phases. In our tests, the formation energies of CoSb, Co₂P, Zr₂Co, HfCo₂, FeGe, FeSi and Cr₃Si lay about 0.1 to 0.2 eV per atom above measured ones, but those of Pt's alloys with Cr or Fe (CrPt₃, FePt, FePt₃ and Fe₃Pt) lay about as far below.", "r²SCAN can give a metal moments that are too large, or that the real one lacks, and can choose the wrong order."], "structure": {"cell": {"a": 8.727, "b": 3.968, "c": 8.069, "beta": 111.74}, "sites": [["Nb", "4i", 0.3224, 0, 0.7667], ["Co", "2a", 0, 0, 0], ["Co", "4i", 0.3467, 0, 0.445], ["Pt", "4i", 0.0185, 0, 0.3366], ["Pt", "4i", 0.3363, 0, 0.1116]], "relaxed_in": "r²SCAN", "before_relaxation": {"source": "a calculated one from the Alexandria database", "space_group": "C2/m", "cell": {"a": 8.773, "b": 3.898, "c": 8.139, "beta": 110.26}, "sites": [["Nb", "4i", 0.3259, 0, 0.7656], ["Co", "2a", 0, 0, 0], ["Co", "4i", 0.3395, 0, 0.4501], ["Pt", "4i", 0.0116, 0, 0.3368], ["Pt", "4i", 0.3367, 0, 0.1109]]}}, "values": {"formation_energy_eV_per_atom": -0.445, "energy_above_hull_meV_per_atom": 69, "cohesive_energy_eV_per_atom": 5.97, "band_gap_eV": 0.0, "states_at_fermi_level_per_eV_per_atom": 0.45, "unenhanced_sommerfeld_coefficient_mJ_per_K2_per_mol_of_atoms": 1.06, "density_g_per_cm3": 14.63, "volume_Å3_per_atom": 14.42, "magnetic_order": "ferromagnetic", "kind_of_order_is_decided_in_this_method": true, "net_moment_μB_per_formula_unit": 5.45, "formation_energy_with_spin_orbit_eV_per_atom": -0.438, "band_gap_with_spin_orbit_eV": 0.0, "states_at_fermi_level_with_spin_orbit_per_eV_per_atom": 0.46, "dimensions_of_bonding": 3, "is_polar": false, "nearest_neighbours_Å": {"Co–Co": 2.49, "Co–Pt": 2.62, "Nb–Co": 2.68}, "neighbours": {"Nb": "5 Co (3 at 2.68 and 2 at 2.78 Å) and 7 Pt at 2.72 to 2.80 Å [cuboctahedron]", "Co1": "8 Pt (2 at 2.66, 2 at 2.73 and 4 at 2.78 Å) and 4 Nb at 2.78 Å [cuboctahedron]", "Co2": "3 Co (1 at 2.49 and 2 at 2.95 Å), 6 Pt at 2.62 to 2.81 Å and 3 Nb at 2.68 Å [cuboctahedron]", "Pt1": "6 Co at 2.62 to 2.81 Å, 3 Nb (2 at 2.72 and 1 at 2.78 Å) and 3 Pt (2 at 2.76 and 1 at 2.77 Å) [cuboctahedron]", "Pt2": "4 Co (1 at 2.66, 1 at 2.73 and 2 at 2.78 Å), 4 Pt (2 at 2.73 and 2 at 2.76 Å) and 4 Nb (1 at 2.74, 1 at 2.77 and 2 at 2.80 Å) [cuboctahedron]"}, "shortest_distances_of_other_pairs_Å": {"Nb–Nb": 3.89}, "lowest_mixture_of_other_formulas": [{"formula": "NbPt2", "space_group": "Immm", "share_of_atoms": 0.667, "formation_energy_eV_per_atom": -0.77, "structure_is_from": "the Materials Project"}, {"formula": "Co", "share_of_atoms": 0.333}], "energy_above_that_mixture_meV_per_atom": 69}, "run_times": {"relaxation_and_ground_state": ["The learned potential PET-OMat, first guess at the structure, which DFT may not use (9 atoms): 9 s on 4 vCPUs (AMD EPYC).", "r²SCAN single point, 2 runs (9 atoms): 14 s (400 k-points, light settings) and 26 s (72 k-points, spin-polarised) on 4 vCPUs (Intel Xeon).", "r²SCAN single point, 19 runs (spin-polarised): from 11 s (9 atoms, 400 k-points, light settings) to 2.4 min (18 atoms, 240 k-points, light settings) on 16 vCPUs, summing to 16 min.", "r²SCAN relaxation, 3 runs (spin-polarised): from 20 s (18 atoms, 144 k-points, 6 steps) to 74 s (18 atoms, 160 k-points, 6 steps) on 16 vCPUs, summing to 2.6 min.", "r²SCAN single point with band energies (9 atoms, 720 k-points, bands at 482 k-points, spin-polarised): 59 s on 16 vCPUs (Intel Xeon).", "r²SCAN single point with density of states (9 atoms, 144 k-points, 1,152-point k-mesh for the density of states, spin-polarised): 37 s on 16 vCPUs (Intel Xeon).", "r²SCAN+SOC single point with density of states (9 atoms, 144 k-points, 1,152-point k-mesh for the density of states): 86 s on 16 vCPUs (Intel Xeon).", "Together these used 5.9 vCPU-hours."]}}